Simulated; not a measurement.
{"formula": "Sr2Au4Sn3Sb", "space_group": "P-4m2", "property": "optical response and colour of a metal", "method": {"name": "r²SCAN", "program": "dft", "known_error": "In our tests on 21 metals, its reflectance near 633 nm missed the measured one by 4 percentage points in the median, but by 19 to 28 in copper, TiN and AuAl₂, and in an earlier test by 38 in VN."}, "notes": ["The spectrum is that of independent particles, without local fields or spin–orbit coupling. The free electrons' damping isn't calculated, but taken as 0.1 eV. The transitions between bands are smeared by 0.1 eV, and their lifetimes, which would smooth peaks and dips, are left out.", "A reflectance is a flat surface's at normal incidence, and the colour is that of its mirror reflection in daylight. They and ε are means over polarisations. The film is free-standing and has that mean ε, and the sunlight is AM1.5G. The sphere is far smaller than the wavelength, and a value for a range is a mean over photon energy. The dip is the lowest clear local minimum from 390 to 750 nm, and its place is only rough.", "r²SCAN puts the filled d bands of Au too high, so any transitions from them begin too low, in a true metal by some tenths of an eV.", "The lowest plasmon is taken as the first energy at which ε₁ rises through zero with an ε₂ under 2, or under 5 if that zero is sharp. The strongest peak of energy loss can lie far higher. Over 8 eV ε₁ often grazes zero, so the plasmon can be many eV wide, and another zero could have counted. Its energy hasn't been tested against measurement."], "structure": {"cell": {"a": 4.763, "c": 11.223}, "sites": [["Sr", "2g", 0, 0.5, 0.2375], ["Au", "1a", 0, 0, 0], ["Au", "1b", 0.5, 0.5, 0], ["Au", "2g", 0, 0.5, 0.6365], ["Sn", "1c", 0.5, 0.5, 0.5], ["Sn", "2g", 0, 0.5, 0.8744], ["Sb", "1d", 0, 0, 0.5]], "relaxed_in": "r²SCAN", "starting_structure": "a calculated one from the Alexandria database"}, "values": {"unscreened_plasma_energy_of_free_electrons_eV": 4.41, "least_unscreened_plasma_energy_over_polarisations_eV": 3.31, "polarisation_of_plasmon_and_onset": "across c", "lowest_plasmon_eV": 11.65, "interband_onset_eV": null, "reflectance_percent": {"450 nm": 47, "550 nm": 52, "633 nm": 55, "650 nm": 55}, "permittivity_at_633_nm": {"ε1": -5.0, "ε2": 14}, "dip_in_reflectance": {"wavelength_nm": 460, "reflectance_percent": 46}, "interband_ε2": {"0.5 eV": 89, "0.75 eV": 51, "1 eV": 31, "1.25 eV": 19, "1.5 eV": 15, "2 eV": 13, "3 eV": 12, "5 eV": 5.9}, "plasmonic_quality_−ε1/ε2_at_633_nm": 0.36, "colour_CIELAB": {"L*": 77, "a*": 0, "b*": 5, "C*": 5}, "sunlight_absorbed_by_an_opaque_piece_percent": 38, "daylight_through_a_10_nm_film_percent": 35, "width_of_hyperbolic_range_eV": 0.0, "absorption_of_a_small_sphere_in_water_um2_per_um3": {"400 to 700 nm": 20, "700 to 1350 nm": 6.6}, "mean_interband_ε2_from_800_to_2500_nm": 36}, "ground_state": {"method": "r²SCAN", "program": "dft", "energy_above_hull_meV_per_atom": 47, "magnetic_order": "none"}, "notes_on_the_results": {"notes": ["The free electrons' plasma energy is 4.41 eV (4.9 across c and 3.3 along c). The plasmon is given for light polarised across c, where the crystal conducts best. With the transitions between bands, the lowest plasmon lies at 11.65 eV, where that polarisation's ε₁ rises through zero and ε₂, with the free electrons' part, is 0.92.", "For light polarised across c, the ε₂ of the transitions between bands is already over 1 at 0.3 eV, the lowest energy that is looked at, so no onset is given. A clear window, in which it stays under 1 just above the plasmon, is looked for only where the plasmon lies under 5 eV.", "At 633 nm, by axis, ε is −7.1 + 17i across c and −1.0 + 8.7i along c. Depending on the polarisation, it reflects 61% across c and 43% along c, a contrast of 18 points.", "The absorption of a small sphere of it in water has no strong, clear peak between 0.5 and 5 eV, but rises to 85 μm² per μm³ by 5 eV. The sphere's plasmon needs ε₁ near −3.5 and a small ε₂.", "From 2.02 eV to 3.08 eV, ε₁ is negative for one polarisation and positive for another. But to count as hyperbolic it has to be larger in size than ε₂ in both, and no such range is 0.05 eV wide. Within that stretch it comes nearest at 2.44 eV, where ε is −5.4 + 10i across c and 5.0 + 11i along c."]}, "run_times": {"this_property": ["r²SCAN single point with independent-particle optics (10 atoms, 256 k-points, 128-point k-mesh for the optics, 159 bands, k·p interpolation between the k-points): 2.5 min on 4 vCPUs (AMD EPYC)."]}}